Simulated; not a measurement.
{"formula": "K3AgZr2Se6", "space_group": "C2/m", "property": "effective masses", "method": {"name": "r²SCAN+rVV10 without spin–orbit coupling or phonons, as the bare bands' conductivity masses, averaged over each edge's carriers at 300 K", "program": "The DFT code and BoltzTraP2 26.3.1", "known_error": "In our tests against HSE06 with spin–orbit coupling, r²SCAN's mean masses were 8% off for the electrons of 12 semiconductors and 13% off for the holes of nine, which were mostly too light."}, "notes": ["A carrier's mass is the harmonic mean over directions.", "The distance to the next band is the least at one k-point, among the states within 0.1 eV of the edge.", "Coordinates of k are in the reciprocal axes of the conventional cell.", "The remaining notes are on the crystal's structure and ground state.", "r²SCAN+rVV10 puts Cu's and Ag's filled d levels too high, so such a compound's gap is typically 0.6 to 1.1 eV too narrow, and can close."], "structure": {"cell": {"a": 6.98, "b": 12.111, "c": 7.825, "beta": 107.1}, "sites": [["K", "2a", 0, 0, 0], ["K", "4g", 0, 0.344, 0], ["Ag", "2d", 0, 0.5, 0.5], ["Zr", "4h", 0, 0.1685, 0.5], ["Se", "4i", 0.2125, 0, 0.6972], ["Se", "8j", 0.2463, 0.3215, 0.7042]], "relaxed_in": "r²SCAN+rVV10", "starting_structure": "a calculated one from the Alexandria database"}, "values": {"electron_mass_mₑ": 1.2, "electron_masses_by_direction_mₑ": {"at 9° from a": 0.78, "along b": 1.1, "at 9° from the normal to the ab plane": 2.4}, "electron_density_of_states_mass_mₑ": 2.3, "effective_density_of_conduction_states_at_300_K_per_cm3": 8.5e+19, "conduction_bottom_at": "zone-boundary point k = (0, 1, 0)", "distance_to_the_next_conduction_band_eV": 0.07, "hole_mass_mₑ": 0.94, "hole_masses_by_direction_mₑ": {"along b": 0.57, "at 7° from a": 0.75, "at 7° from the normal to the ab plane": 8.8}, "hole_density_of_states_mass_mₑ": 2.2, "effective_density_of_valence_states_at_300_K_per_cm3": 8.3e+19, "valence_top_at": "zone-boundary point k = (0.5, 0.5, 0)", "distance_to_the_next_valence_band_eV": 0.15}, "ground_state": {"method": "r²SCAN+rVV10", "program": "dft", "energy_above_hull_meV_per_atom": 28, "magnetic_order": "none"}, "run_times": {"this_property": ["r²SCAN+rVV10 single point with band energies, 5 runs (12 atoms, 30 k-points): from 6 s (bands at 55 k-points) to 33 s (bands at 320 k-points) on 16 vCPUs (Intel Xeon), summing to 1.7 min.", "BoltzTraP2, band interpolation and Boltzmann transport (12 atoms, 7 bands, 563 irreducible k-points): 5 s on 4 vCPUs (AMD EPYC).", "Together these used 27 vCPU-minutes."]}}